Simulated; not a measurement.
{"property": "migration barrier of a dopant or an impurity", "host": "InP", "host_structure": "zinc-blende", "guest": "B", "defect": "interstitial B", "charge": 3, "unpaired_electrons": 0, "choice_of_charge": "A rough first look in r²SCAN tried the charges +3, +1 and −1. This one was taken as the lowest of those over part of the gap. It needn't be the stable one at a given Fermi level.", "definition": "The highest point of the lowest path that was found on which the guest can travel without end in at least one direction, counted from the defect's lowest form (a form is a relaxed local minimum), at a fixed charge and spin. As for diffusion in equilibrium, the path needn't pass through that form, though a guest that starts there has to get out of it first. The guest may take a host atom's site while that atom stays beside it (within 3.3 Å for the lowest form, unless the path has a lower one, and about 4.7 Å on the way, or 0.3 Å more in the larger cell). It leaves out the energy to form the defect, and any trapping at others.", "method": "Plane-wave PAW DFT in our DFT code, on the host's r²SCAN lattice, with the supercell fixed and all atoms free. Forms were relaxed from many starts and joined by climbing-image elastic bands, in r²SCAN at 420 eV, in 64 sites with 2×2×2 k-points. The search then went on from its low forms and hops in 216 sites with one mean-value k-point. In all it took 80 relaxations and 48 bands in r²SCAN. r²SCAN's barrier is from single points on the deciding structures, at 520 eV with 2×2×2 k-points. HSE06's adds to each of those the change from r²SCAN to HSE06 in the 64-site cell, where both relaxed the forms and the bands. HSE06 had no search of its own. The barrier has no spin polarisation. Single points at 420 eV, with the searches' k-points, then tested the lowest form and the highest saddle against r²SCAN's triplet and, if that lay under 2.5 eV above, against a start with opposite spins. Warnings about magnetism can come from those. A charged cell has a uniform background, and no correction, which would nearly cancel in a barrier. There is no zero-point, thermal, spin–orbit or added dispersion term.", "known_errors": "Against measured barriers of interstitials, r²SCAN missed 13 in covalent semiconductors, mostly silicon, by 0.11 eV on average (at worst 0.75 too low); 5 of H, Li and He in TiO₂, SnO₂ and In₂O₃ by 0.42 eV on average (at worst 1.15 too low); and 10 loosely measured ones, most in nitrides, by 0.43 eV on average (at worst 1.15 too low). HSE06 did about as well. None was of a halogen or in HfO₂, ZrO₂ or Al₂O₃, and a measured barrier can include trapping or be along a harder direction. The search can miss a lower form or path. A second one, with other random starts and twice the effort, moved 3 of 97 barriers by over 0.1 eV. VASP, on the same structures, came within 0.02 eV of 18 r²SCAN barriers of closed-shell defects in hosts with a gap, on average, and 0.11 at worst.", "doubts": ["Some of these results are doubtful; see the notes after them."], "migration_barrier_eV": {"r2SCAN": 1.16, "HSE06": 1.34}, "r2SCAN_barrier_is_for_travel": "in all three dimensions", "directions": {"about": "These are r²SCAN's as relaxed, and those by extent count from form A. Directions and planes are in the conventional cell, and stand for their equivalents, which together may span more dimensions than one path does. All but the lowest had a lighter search, and so are upper bounds.", "r2SCAN_barriers_by_extent_of_travel_eV": {"in all three dimensions": 1.15}}, "path": {"about": "Structures and energies here are r²SCAN's as relaxed, before the final single points, and energies count from form A. A letter stands for all of a form's copies by symmetry, and a hop may be taken either way. Up to five of the lowest forms are listed, with those on the path. Other atoms than those named may lie well off their sites.", "forms": {"A": {"r2SCAN_energy_eV": 0.0, "is": "B between the sites. Nearest to the guest are 3 P at 1.95 to 1.96 Å."}, "B": {"r2SCAN_energy_eV": 0.08, "is": "B between the sites. Nearest to the guest are 2 P at 1.79 Å."}, "C": {"r2SCAN_energy_eV": 0.72, "is": "B 0.8 Å from a site of In, with a displaced In atom 3.1 Å from it. Nearest to the guest are 3 P at 1.95 to 2.01 Å."}, "D": {"r2SCAN_energy_eV": 0.87, "is": "B between the sites, with a displaced In atom 2.6 Å from it. Nearest to the guest are 3 P at 1.89 to 1.99 Å."}, "E": {"r2SCAN_energy_eV": 1.12, "is": "B 0.6 Å from a site of P, with a displaced P atom 1.7 Å from it. Nearest to the guest are 1 P at 1.73 Å."}}, "hops": [{"hop": 1, "between": ["B", "A"], "largest_moves": "B by 0.9 Å", "r2SCAN_energies_along_it_eV": [0.08, 0.17, 0.36, 0.08, 0.0]}, {"hop": 2, "between": ["B", "C"], "largest_moves": "In by 2.5 Å and B by 1.6 Å", "r2SCAN_energies_along_it_eV": [0.08, 0.25, 0.76, 1.15, 0.99, 0.95, 0.88, 0.88, 0.87, 0.84, 0.73], "is_the_highest": true}], "a_sequence_of_hops_that_repeats": [1, 2, 2, 1], "at_the_highest_saddle": "Nearest to the guest are 2 P at 1.88 Å and 1 In at 2.33 Å."}, "r2SCAN_as_relaxed_by_sites_in_the_supercell_eV": {"64": 1.05, "216": 1.16, "64, for the larger cell's form and saddle": 1.05}, "structures": {"about": "The cells are the host's r²SCAN ones. The atoms are those within 4.5 Å of the guest, in Å from it, as r²SCAN relaxed them. The saddle needn't lie beside the lowest form.", "space_group": "F-43m (216)", "conventional_cell_ang": [[5.907, 0.0, 0.0], [0.0, 5.907, 0.0], [0.0, 0.0, 5.907]], "supercell_ang": [[0.0, -17.722, 0.0], [-17.722, 0.0, 0.0], [0.0, 0.0, -17.722]], "lowest_form": ["B 0.00 0.00 0.00", "P -0.85 -0.84 1.54", "P 1.54 -0.84 -0.85", "P -0.85 1.55 -0.85", "In 0.42 -2.84 0.42", "In 0.42 0.42 -2.85", "In -2.85 0.42 0.42", "P 1.98 1.99 1.98", "In 0.49 3.38 0.49", "In 3.38 0.49 0.49", "In 0.49 0.49 3.39", "P -1.12 -4.10 -1.12", "P -1.12 -1.11 -4.10", "P -4.10 -1.11 -1.12", "In -2.56 -2.56 -2.56"], "highest_saddle": ["B 0.00 0.00 0.00", "P -1.57 0.91 0.50", "P 0.91 -1.57 0.50", "In -0.72 -0.77 -2.08", "P 1.00 1.01 -2.12", "In -0.29 2.62 2.14", "In 2.64 -0.30 2.15", "In 2.67 2.66 -0.73", "In -3.28 -0.47 2.06", "P 1.09 1.08 3.59", "In -0.46 -3.29 2.06", "In -3.28 2.53 -0.98", "P 1.08 4.09 0.60", "In 2.54 -3.29 -0.98", "P 4.10 1.07 0.60", "P -2.31 -2.32 -2.85", "P -1.88 -1.88 3.60"]}, "notes_on_the_results": {"doubts": ["The lowest form's or the saddle's largest moves, in the smaller cell and then in HSE06, add up to over 0.8 Å, so HSE06's value is less sure."]}, "warnings_in_any_run_including_those_set_aside": {"cutoff_below_recommended": "The cutoff of 420 eV is below the recommended 500 eV.", "neb_end_point": "The first end point is at least 0.760 eV higher than another geometry on the same side of the energy maximum, so the barrier from this end point is underestimated.", "lost_moment": "An atom or the cell lost its initial magnetic moment."}, "run_times": ["a first look at one charge, with several r²SCAN relaxations side by side, in our DFT code (65 atoms): 769 s on 16 vCPUs (AMD EPYC).", "a stretch of the search, which is many r²SCAN relaxations and elastic bands, in our DFT code, 3 runs (65 atoms): 4,261 to 6,146 s each on 16 vCPUs (AMD EPYC).", "r²SCAN single point, in our DFT code, 2 runs (65 atoms): 46 to 48 s each on 16 vCPUs (AMD EPYC).", "a stretch of the search, which is many r²SCAN relaxations and elastic bands, in our DFT code (217 atoms): 2,587 s on 32 vCPUs (AMD EPYC).", "r²SCAN single point, at the higher cutoff and on the finer mesh, in our DFT code, 3 runs (217 atoms): 375 to 634 s each on 16 vCPUs (AMD EPYC, Intel Xeon).", "relaxations in r²SCAN and then in HSE06, in our DFT code, 2 runs (65 atoms): 168 to 279 s each on 16 vCPUs (AMD EPYC).", "elastic bands in r²SCAN and then in HSE06, with their ends' relaxations, in our DFT code (65 atoms): 1,772 s on 16 vCPUs (AMD EPYC).", "HSE06 single point, in our DFT code (65 atoms): 212 s on 16 vCPUs (AMD EPYC).", "r²SCAN single points that test a closed shell against spin-polarised states, in our DFT code (217 atoms): 438 s on 32 vCPUs (AMD EPYC).", "r²SCAN and HSE06 single points that test a closed shell against spin-polarised states, in our DFT code, 2 runs (65 atoms): 1,080 to 1,260 s each on 16 vCPUs (AMD EPYC)."]}